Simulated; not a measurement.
{"formula": "Y5Ru2O12", "space_group": "C2/m", "property": "lattice thermal conductivity", "of": {"temperature_K": 600}, "method": {"name": "the phonons' Boltzmann equation with three-phonon, four-phonon and isotope scattering but none by spins, and wave-like tunnelling between branches, on forces from r²SCAN", "program": "The DFT code, phono3py 4.13 and FourPhonon 1.3, with our own scripts for the force constants", "known_error": "In our test of r²SCAN near 300 K on 44 crystals that are bonded in three dimensions, it lay typically 13% above single crystals' measured values and 50% above polycrystals', and one in ten was off by a factor of 2. None of those was a metal or a magnet, or held hydrogen."}, "notes": ["The crystal is taken as perfectly ordered, and any mixing of its elements on one kind of site, as in a solid solution, would usually lower the conductivity, and greatly if their masses differ widely.", "The conductivity is a mean over directions, for the perfect lattice as it is at 0 K, whether or not that survives to this temperature.", "The force constants were fitted to the forces in 38 randomly displaced supercells, with Born charges found by perturbation theory with PBEsol+U, on the crystal as relaxed in that, with a U of 3.5 eV on Ru.", "The strongest bonds set the cubic forces' share, which says little of a loosely held atom.", "The carriers' medians are weighted by the heat that each mode carries, and that of the free path needn't be the product of the other two. These medians follow whichever modes still carry the heat, so more scattering can raise them.", "Branches are counted from the lowest at each wavevector.", "The phonons' mesh has 378 wavevectors, and a listed mode's share of the heat is that of all its equivalent wavevectors together. The modes nearest Γ also stand for the longer waves that the mesh misses, so their shares, and those of the lowest frequencies, depend on the mesh.", "Tunnelling between branches is in the conductivity, and is left out of the shares of the heat and of the medians.", "The grains' walls are taken to scatter every phonon. The values by axis within one grain have the bulk crystal's tunnelling.", "An element's sites are numbered in the order in which the structure lists them.", "The heat capacity and the diffusivity too are the vibrations' alone.", "Wavevectors q are in the reciprocal axes of the conventional cell.", "The remaining notes are on the crystal's structure and ground state.", "r²SCAN can choose the wrong magnetic order, or give one to a crystal that really has none."], "caution": "The crystal's structure or ground state is in some doubt; see the notes after the results.", "values": {"conductivity_W_per_m_K": 5.2, "conductivity_by_axis_W_per_m_K": {"a": 4.7, "b": 6.8, "c": 4.0}, "principal_conductivities_W_per_m_K": [4.0, 4.8, 6.8], "isotopically_pure_conductivity_W_per_m_K": 5.2, "conductivity_in_100_nm_grains_W_per_m_K": 3.8, "conductivity_by_axis_within_one_100_nm_grain_W_per_m_K": {"a": 3.4, "b": 5.2, "c": 2.9}, "frequency_below_which_heat_is_carried_in_100_nm_grains_cm-1": {"50%": 88, "90%": 282}, "percent_of_heat_by_the_lowest_three_branches_in_100_nm_grains": 67, "lattice_thermal_diffusivity_mm2_per_s": 1.8, "isochoric_heat_capacity_MJ_per_m3_K": 2.95, "heat_carriers": {"median_free_path_nm": 31, "median_speed_km_per_s": 3.5, "median_lifetime_ps": 6.9, "percent_of_heat_capacity_that_carries_half_the_heat": 0.64}, "frequency_below_which_heat_is_carried_cm-1": {"50%": 70, "90%": 211}, "percent_of_heat_by_frequency_cm-1": {"0 to 50": 31, "50 to 100": 40, "100 to 150": 13, "150 to 200": 4, "200 to 250": 2, "250 to 300": 2, "300 to 350": 1, "350 to 400": 1, "over 400": 4}, "percent_of_heat_by_branch": {"1": 20, "2": 32, "3": 24, "4": 2, "5": 3, "6": 2, "7 to 57": 17}, "modes_that_carry_the_most_heat": [{"branch": 3, "at": "q = (0, 1/9, 0)", "equivalent_wavevectors": 2, "frequency_cm-1": 46, "speed_km_per_s": 7.0, "lifetime_ps": 34, "percent_of_heat": 4.7}, {"branch": 2, "at": "q = (1/3, 0, 0)", "equivalent_wavevectors": 2, "frequency_cm-1": 33, "speed_km_per_s": 3.5, "lifetime_ps": 65, "percent_of_heat": 3.4}, {"branch": 2, "at": "q = (0, 1/9, 1/7)", "equivalent_wavevectors": 4, "frequency_cm-1": 37, "speed_km_per_s": 3.8, "lifetime_ps": 36, "percent_of_heat": 2.9}, {"branch": 3, "at": "q = (0, 0, 1/7)", "equivalent_wavevectors": 2, "frequency_cm-1": 47, "speed_km_per_s": 6.7, "lifetime_ps": 21, "percent_of_heat": 2.9}, {"branch": 2, "at": "q = (0, 0, 1/7)", "equivalent_wavevectors": 2, "frequency_cm-1": 25, "speed_km_per_s": 3.6, "lifetime_ps": 58, "percent_of_heat": 2.4}, {"branch": 3, "at": "q = (0, 1/9, 1/7)", "equivalent_wavevectors": 4, "frequency_cm-1": 62, "speed_km_per_s": 6.4, "lifetime_ps": 10, "percent_of_heat": 2.2}, {"branch": 3, "at": "q = (1/3, 0, −1/7)", "equivalent_wavevectors": 2, "frequency_cm-1": 69, "speed_km_per_s": 6.7, "lifetime_ps": 12, "percent_of_heat": 2.2}, {"branch": 1, "at": "q = (1/3, 1/9, 0)", "equivalent_wavevectors": 4, "frequency_cm-1": 40, "speed_km_per_s": 3.4, "lifetime_ps": 25, "percent_of_heat": 1.9}], "heat_capacity_weighted_anharmonic_linewidth_percent_of_frequency": 3.0, "cubic_forces_at_classical_thermal_displacements_percent_of_harmonic": 20, "four_phonon_percent_of_heat_carrying_phonons_scattering": 6, "tunnelling_percent_of_conductivity": 13}, "structure": {"cell": {"a": 12.305, "b": 5.788, "c": 7.322, "beta": 107.5}, "sites": [["Y", "2a", 0, 0, 0], ["Y", "4i", 0.303, 0, 0.1401], ["Y", "4i", 0.3103, 0, 0.6714], ["Ru", "4h", 0, 0.2357, 0.5], ["O", "4i", -0.0001, 0, 0.3069], ["O", "4i", 0.4994, 0, 0.3182], ["O", "8j", 0.1534, 0.2509, 0.0746], ["O", "8j", 0.1637, 0.2581, 0.5825]], "relaxed_in": "r²SCAN", "starting_structure": "a calculated one from the Open Quantum Materials Database"}, "ground_state": {"method": "r²SCAN", "program": "dft", "energy_above_hull_meV_per_atom": 0, "magnetic_order": "antiferromagnetic"}, "notes_on_the_results": {"notes": ["The direction of the lowest principal value lies 4° from c.", "The forces are those of the antiferromagnetic state that was calculated, at 0 K. Its spins then have less symmetry than the crystal, so the fit averages the force constants over their domains, and misses the harmonic forces by 0.5%. Heat that the spins carry is left out, and so is their scattering of phonons. That scattering would lower the lattice's part, above all where the spins are disordered. In our test at 300 K, MnF₂, MnO and MnTe, and NiO and Fe₂O₃ with a U, came out at 0.7 to 1.4 times their measured conductivities, but Cr₂O₃ at 3.4 times.", "The conductivity would be 6% higher without four-phonon scattering, and unchanged in the relaxation-time approximation.", "Our own correction for the longest sound waves, which phono3py's mesh samples poorly, gives 13% of the conductivity.", "Tunnelling isn't calculated again for the mean values without four-phonon scattering, with one isotope of each element and in grains, but is held at 0.67 W/(m K).", "By the fitted force constants, the lowest optical mode at Γ is 109 cm⁻¹, moving the atoms mostly along b, with 45% of its kinetic energy on Ru, 38% on Y (24% on Y1 and 10% on Y2) and 17% on O; and the lowest mode of the waves that double the cell, at q = (0, 0, 1/2), is 66 cm⁻¹, moving the atoms mostly along b, with 54% of its kinetic energy on Ru, 25% on O and 21% on Y (18% on Y3).", "A separate calculation of its harmonic spectrum, by frozen waves, found no imaginary mode at its own wavevectors.", "The remaining notes are on the crystal's structure and ground state.", "Without a U, the gap in r²SCAN of a compound with moments on an open d shell can be several times too narrow.", "The ground state leaves out spin–orbit coupling, which is strong on Ru, and can change or remove the moments, and with them the order and any gap."]}, "run_times": {"this_property": ["Drawing of randomly displaced supercells: 3 s on 4 vCPUs (AMD EPYC).", "r²SCAN single point, 42 runs (spin-polarised): from 39 s (114 atoms, 4 k-points) to 4.8 min (190 atoms, 6 k-points) on 16 vCPUs (AMD EPYC), summing to 72 min.", "PBEsol+U single point, 2 runs (38 atoms, spin-polarised): 15 s (24 k-points) and 44 s (90 k-points) on 16 vCPUs (AMD EPYC).", "PBEsol+U relaxation (38 atoms, 24 k-points, spin-polarised, 7 steps): 32 s on 16 vCPUs (AMD EPYC).", "PBEsol+U single point with band energies, 2 runs (38 atoms, 90 k-points, spin-polarised): 45 s (bands at 53 k-points) and 90 s (bands at 105 k-points) on 16 vCPUs (AMD EPYC).", "PBEsol+U DFPT permittivity and Born charges with their ground state (38 atoms, 60 k-points, 96-point k-mesh for the field's response in a reduced basis, spin-polarised): 14 min on 32 vCPUs (AMD EPYC).", "phono3py and FourPhonon, phonon Boltzmann transport with three-phonon scattering and randomly sampled four-phonon processes, after a fit of force constants to given forces (19 atoms, 378 three-phonon q-points): 6.4 min on 16 vCPUs (Intel Xeon).", "Together these used 30 vCPU-hours."]}}